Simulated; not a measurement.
{"series": "Single impacts of F on bare Si(100), with buckled dimers (p(2×2)), after adding 13.5 F per nm², along the normal, aimed at point 1 of an evenly scattered sequence", "what_changes": "the impact's energy", "about": "These values are gathered from the members' own records, and the series may have further members that aren't given here. A pair of members is compared in the methods that have both. The methods disagree on it if two put it in opposite orders, each by more than any stated margin, and it's otherwise too close to tell if one is within that margin. Signs are counted likewise. A percentage is null where the mean size is within the margin. Agreement between methods doesn't show that they're right.", "quantities": [{"quantity": "the projectile's greatest depth beneath the host's highest atom, in Å", "methods_and_checks": ["Each value is from one trajectory of a neutral atom into a slab at rest, by Born–Oppenheimer dynamics in VASP in the functional that is named. It hasn't been checked against measurements."], "members": [{"member": "5 eV", "note": "Its own record lists a doubt.", "r²SCAN": -1.75}, {"member": "25 eV", "note": "Its own record lists a doubt.", "r²SCAN": 1.69}]}, {"quantity": "the greatest kinetic energy of any of the slab's atoms, in eV", "methods_and_checks": ["Each value is from one trajectory of a neutral atom into a slab at rest, by Born–Oppenheimer dynamics in VASP in the functional that is named. It hasn't been checked against measurements."], "members": [{"member": "5 eV", "note": "Its own record lists a doubt.", "r²SCAN": 1.74}, {"member": "25 eV", "note": "Its own record lists a doubt.", "r²SCAN": 8.32}]}, {"quantity": "the potential energy at the step with the greatest force on the projectile, in eV", "methods_and_checks": ["Single points in VASP on structures from one r²SCAN trajectory for each member, counted from the slab at rest and the projectile far away. All the methods share those structures, and what an impact leaves is partly chance, so their agreement doesn't make a jump between members a trend. No such energy has been checked against a measurement."], "members": [{"member": "5 eV", "note": "Its own record lists a doubt.", "r²SCAN": 2.38, "r²SCAN+rVV10": 2.32, "PBEsol": 1.97, "RPBE": 2.54}, {"member": "25 eV", "note": "Its own record lists a doubt.", "r²SCAN": 9.53, "r²SCAN+rVV10": 9.45, "PBEsol": 8.61, "RPBE": 9.62, "HSE06": 9.65}], "agreement": {"margin": 0.2, "all methods": {"on_each_member's_sign": {"agree": 2, "disagree": 0}, "on_each_pair's_order": {"agree": 1, "disagree": 0}}, "r²SCAN+rVV10 against r²SCAN": {"on_each_member's_sign": {"agree": 2, "disagree": 0}, "on_each_pair's_order": {"agree": 1, "disagree": 0}, "mean_difference": -0.07, "mean_absolute_difference_as_percent_of_the_mean_size": 1.2, "mean_absolute_difference_in_changes_between_members_as_percent_of_their_mean_size": 0.3}, "PBEsol against r²SCAN": {"on_each_member's_sign": {"agree": 2, "disagree": 0}, "on_each_pair's_order": {"agree": 1, "disagree": 0}, "mean_difference": -0.665, "mean_absolute_difference_as_percent_of_the_mean_size": 11.2, "mean_absolute_difference_in_changes_between_members_as_percent_of_their_mean_size": 7.1}, "RPBE against r²SCAN": {"on_each_member's_sign": {"agree": 2, "disagree": 0}, "on_each_pair's_order": {"agree": 1, "disagree": 0}, "mean_difference": 0.125, "mean_absolute_difference_as_percent_of_the_mean_size": 2.1, "mean_absolute_difference_in_changes_between_members_as_percent_of_their_mean_size": 1.0}}}]}